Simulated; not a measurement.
{"formula": "Cu6Zn8Ge", "space_group": "R-3", "property": "optical response and colour of a metal", "method": {"name": "r²SCAN", "program": "dft", "known_error": "In our tests on 21 metals, its reflectance near 633 nm missed the measured one by 4 percentage points in the median, but by 19 to 28 in copper, TiN and AuAl₂, and in an earlier test by 38 in VN."}, "notes": ["The spectrum is that of independent particles, without local fields or spin–orbit coupling. The free electrons' damping isn't calculated, but taken as 0.1 eV. The transitions between bands are smeared by 0.1 eV, and their lifetimes, which would smooth peaks and dips, are left out.", "A reflectance is a flat surface's at normal incidence, and the colour is that of its mirror reflection in daylight. They and ε are means over polarisations. The film is free-standing and has that mean ε, and the sunlight is AM1.5G. The sphere is far smaller than the wavelength, and a value for a range is a mean over photon energy.", "r²SCAN puts the filled d bands of Cu too high, so any transitions from them begin too low, in a true metal by some tenths of an eV.", "The lowest plasmon is taken as the first energy at which ε₁ rises through zero with an ε₂ under 2, or under 5 if that zero is sharp. The strongest peak of energy loss can lie far higher. Over 8 eV ε₁ often grazes zero, so the plasmon can be many eV wide, and another zero could have counted. Its energy hasn't been tested against measurement."], "values": {"unscreened_plasma_energy_of_free_electrons_eV": 5.97, "least_unscreened_plasma_energy_over_polarisations_eV": 5.21, "polarisation_of_plasmon_and_onset": "across c", "lowest_plasmon_eV": 13.65, "interband_onset_eV": null, "reflectance_percent": {"450 nm": 61, "550 nm": 68, "633 nm": 72, "650 nm": 72}, "permittivity_at_633_nm": {"ε1": -15, "ε2": 19}, "interband_ε2": {"0.5 eV": 141, "0.75 eV": 50, "1 eV": 29, "1.25 eV": 25, "1.5 eV": 24, "2 eV": 18, "3 eV": 12, "5 eV": 5.6}, "plasmonic_quality_−ε1/ε2_at_633_nm": 0.8, "colour_CIELAB": {"L*": 86, "a*": 1, "b*": 6, "C*": 6}, "sunlight_absorbed_by_an_opaque_piece_percent": 27, "daylight_through_a_10_nm_film_percent": 24, "width_of_hyperbolic_range_eV": 0.0, "absorption_of_a_small_sphere_in_water_um2_per_um3": {"400 to 700 nm": 16, "700 to 1350 nm": 3.5}, "mean_interband_ε2_from_800_to_2500_nm": 44}, "structure": {"cell": {"a": 7.024, "c": 14.958}, "sites": [["Cu", "18f", 0.002, 0.3341, 0.621], ["Zn", "6c", 0, 0, 0.331], ["Zn", "18f", 0.0027, 0.659, 0.8774], ["Ge", "3a", 0, 0, 0]], "relaxed_in": "r²SCAN", "starting_structure": "a calculated one from the Alexandria database"}, "ground_state": {"method": "r²SCAN", "program": "dft", "energy_above_hull_meV_per_atom": 79, "magnetic_order": "none"}, "notes_on_the_results": {"notes": ["The free electrons' plasma energy is 5.97 eV (6.3 across c and 5.2 along c). The plasmon is given for light polarised across c, where the crystal conducts best. With the transitions between bands, the lowest plasmon lies at 13.65 eV, where that polarisation's ε₁ rises through zero and ε₂, with the free electrons' part, is 0.90.", "For light polarised across c, the ε₂ of the transitions between bands is already over 1 at 0.3 eV, the lowest energy that is looked at, so no onset is given. A clear window, in which it stays under 1 just above the plasmon, is looked for only where the plasmon lies under 5 eV.", "At 633 nm, depending on the polarisation, it reflects 75% across c and 66% along c, a contrast of 9 points.", "The absorption of a small sphere of it in water has no strong, clear peak between 0.5 and 5 eV, but rises to 95 μm² per μm³ by 5 eV. The sphere's plasmon needs ε₁ near −3.5 and a small ε₂.", "From 1.51 eV to 1.56 eV, ε₁ is negative for one polarisation and positive for another. But to count as hyperbolic it has to be larger in size than ε₂ in both, and no such range is 0.05 eV wide. Within that stretch it comes nearest at 1.52 eV, where ε is −23 + 25i across c and 0.35 + 27i along c."]}, "run_times": {"this_property": ["r²SCAN single point with independent-particle optics (15 atoms, 7×7×7 k-mesh, 180 bands, k·p interpolation between the k-points): 2.7 min on 16 vCPUs (Intel Xeon)."]}}